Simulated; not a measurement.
{"material": "amorphous SiO₂/largely crystalline HfO₂ with an oxide layer of 50% In and 50% Zr", "family": "dipole layers between amorphous silica and largely crystalline hafnia", "design": {"dopant": "Zr", "codopant": "In", "share": 50}, "added_cations_1e14_per_cm2": {"In": 3.63, "Zr": 3.63}, "method": "Learned potentials made this structure. NEP89 quenched the two films, and PET-MAD relaxed them, and then, with every mass set to 25 u, melted the middle of the stack at 5000 K, held it at 3200 K for 4.5 ps, cooled it to 1400 K in 9 ps and then to 100 K, and relaxed it. r²SCAN at 500 eV (PAW, Γ point, dipole correction) then relaxed it for up to 12 steps, towards 0.12 eV/Å. Atoms tagged 0 stayed where the potentials put them, and those tagged 2 moved as one body. The undoped stacks' and crystalline oxides' values were calculated beforehand in the DFT code, with the same PAW files. A threshold shift is the vacuum step of a blank, which is the same stack with a layer of HfO₂, less this stack's.", "check_against_measurements": "This method missed its check: for six elements, differences between mean shifts were 0.32 V off, where 0.25 was allowed and predicting no change gives 0.44. That supports a large change's direction, and not its size. The other quantities are unchecked. No measured shift was compared for In. No measured shift was compared for Zr.", "limits": "There is no silicon channel, gate metal or fixed charge, and the layer was put at the interface by hand. The potentials have no explicit long-range electrostatics. PET-MAD's energies favour large dipoles more than r²SCAN's do, so it probably exaggerates differences between layers. The slab's free faces can set its gap. The melt's height is fixed by an assumed volume for each oxide, which the added thickness mostly repeats.", "note": "This is one small glass. Its step scatters from glass to glass by 0.6 to 1.2 V, depending on the layer, so only the mean of many is a prediction. A state's shares are as the DFT code divides it among the atoms, and another division would give other shares.", "zero_of_the_shifts": "The blank only adds HfO₂ to HfO₂, which should shift nothing, yet its vacuum step lies 0.26 ± 0.05 V from that of the stack with no layer, for an unknown cause. So the zero of these shifts is unsure by about that much, and those from the blank were mostly more negative than the measured ones. This layer's mean shift is negative from the blank and positive from the stack with no layer, so the calculation doesn't show which way it moves a threshold.", "threshold_shift_of_all_cells_V": {"mean": -0.121, "standard_error": 0.066, "cells": 128, "mean_from_the_stack_with_no_layer": 0.144}, "r2SCAN": {"vacuum_step_hafnia_less_silica_eV": -1.778, "slab_gap_eV": 3.983, "highest_filled_state_shares": {"Si": 0.01, "O": 0.96, "Hf": 0.02, "In": 0.01, "Zr": 0.0}, "lowest_empty_state_shares": {"Si": 0.03, "O": 0.48, "Hf": 0.12, "In": 0.21, "Zr": 0.17}, "threshold_shift_V": 0.817, "largest_force_left_eV_per_angstrom": 0.12, "dopants": {"In": {"effective_coordination_number": 4.82, "oxygen_bond_angstrom": 2.137, "share_of_its_oxygens_on_Si": 0.53, "share_of_its_oxygens_on_Hf": 0.37}, "Zr": {"effective_coordination_number": 5.42, "oxygen_bond_angstrom": 2.092, "share_of_its_oxygens_on_Si": 0.3, "share_of_its_oxygens_on_Hf": 0.55}}, "Si_O_Si_bridges": 42, "oxygens_on_one_Si": 12, "O_O_bonds": 0}, "structure_from_the_learned_potentials": {"cell_angstrom": [10.5, 10.5, 29.0], "elements": "Si O Si O O Si Si O Si O O O O Si O Si O O O O Si O Si O O Si Si Si O O O O Si O O Si O O O Si O O O Si O Si O O O O O O O Si Si O O O O O O O Si Si Si O Si O O Si O O Hf Hf Hf Hf Hf O O O Hf Hf O Hf Hf O O O O O O Hf O O O O O O Hf Hf O Hf O O O O O O Hf O O O Hf O Hf O Hf Hf O O O O O Hf O Hf O O O O O Hf Hf O Hf Hf O O O O O O O O O O O In Zr Zr O O In O O In Zr In O O O O O O Zr O", "tags": "1111001010010000000001011110000101010010101000101011001100011111111100112221222221112211211212121111121211121212221211212212121212211221211121221111111111111111111111", "positions_angstrom": [[6.904, 4.728, 9.088], [2.74, 4.025, 9.73], [9.519, 0.176, 13.53], [10.347, 10.258, 12.17], [0.617, 8.298, 5.72], [5.634, 7.336, 8.4], [4.11, 3.428, 10.277], [6.863, 6.361, 8.85], [9.965, 8.851, 11.389], [8.092, 10.269, 7.796], [0.619, 5.64, 5.855], [4.876, 7.855, 9.722], [3.835, 1.949, 5.229], [0.667, 4.243, 6.685], [4.625, 6.351, 7.574], [8.202, 0.136, 6.201], [4.425, 3.103, 7.471], [7.179, 9.641, 5.389], [0.771, 4.534, 8.284], [8.822, 2.155, 8.43], [4.677, 1.736, 8.309], [5.439, 4.186, 9.671], [8.435, 2.931, 7.063], [2.472, 8.931, 9.498], [6.529, 5.355, 12.406], [3.376, 9.176, 13.296], [2.434, 1.389, 14.26], [1.352, 7.004, 6.315], [7.817, 1.752, 6.078], [5.42, 7.312, 5.228], [9.778, 3.491, 6.363], [10.35, 8.613, 9.826], [3.579, 0.453, 5.872], [4.038, 3.178, 11.868], [2.006, 3.444, 6.253], [3.382, 7.872, 10.34], [9.753, 10.49, 5.721], [1.272, 7.04, 7.949], [3.491, 8.384, 11.876], [5.799, 8.831, 5.794], [2.774, 0.26, 13.017], [2.869, 7.014, 5.767], [9.777, 9.501, 14.61], [7.788, 0.97, 8.844], [6.238, 1.427, 8.633], [0.658, 9.84, 6.217], [7.924, 4.415, 10.321], [2.009, 0.063, 5.663], [0.568, 5.26, 10.831], [0.725, 9.852, 7.826], [8.107, 0.604, 10.362], [8.327, 8.808, 11.491], [3.978, 0.544, 7.45], [3.627, 3.347, 6.075], [0.094, 6.12, 12.131], [1.787, 0.565, 15.515], [5.976, 8.555, 7.387], [4.214, 4.76, 5.476], [7.401, 4.099, 7.586], [0.773, 5.597, 13.534], [0.377, 7.718, 12.11], [4.045, 1.874, 9.771], [7.965, 4.835, 11.929], [1.631, 5.17, 9.607], [7.469, 10.208, 11.559], [1.577, 2.583, 13.688], [1.076, 8.578, 8.781], [8.662, 3.713, 12.927], [4.566, 9.791, 5.311], [4.319, 6.324, 5.971], [7.945, 0.355, 13.028], [2.612, 6.462, 10.076], [6.881, 4.28, 22.24], [9.469, 2.526, 23.339], [4.218, 9.529, 23.332], [2.458, 4.324, 17.769], [9.471, 9.526, 23.336], [8.322, 0.78, 23.764], [5.472, 6.027, 21.756], [2.75, 6.028, 21.951], [1.635, 4.279, 22.243], [10.408, 6.166, 19.674], [6.328, 5.564, 17.736], [5.484, 6.084, 19.528], [9.468, 6.025, 23.338], [5.512, 4.282, 23.715], [4.267, 0.518, 16.932], [4.027, 4.152, 16.507], [0.262, 7.781, 23.705], [1.061, 4.199, 20.09], [6.807, 0.826, 20.066], [1.635, 7.78, 22.235], [6.707, 9.869, 17.901], [8.32, 4.279, 23.767], [9.423, 0.631, 19.923], [0.261, 4.275, 23.713], [1.477, 4.705, 15.952], [1.489, 0.832, 20.057], [0.154, 9.509, 19.567], [2.858, 0.877, 18.359], [4.273, 0.548, 19.737], [6.884, 7.774, 22.237], [1.496, 2.456, 18.009], [2.748, 2.531, 21.955], [1.154, 7.704, 16.405], [3.945, 2.731, 18.461], [6.303, 4.25, 20.093], [0.223, 2.521, 21.757], [5.481, 2.396, 19.686], [8.002, 6.025, 21.945], [1.518, 7.809, 20.082], [5.469, 2.537, 21.756], [6.885, 0.779, 22.237], [2.748, 9.53, 21.944], [0.194, 2.422, 19.616], [5.511, 0.781, 23.704], [8.162, 0.763, 18.366], [5.636, 9.454, 19.566], [8.322, 7.772, 23.764], [6.613, 2.459, 17.94], [7.997, 2.531, 21.95], [3.071, 7.783, 23.762], [5.966, 7.687, 15.775], [4.218, 2.531, 23.341], [6.59, 7.738, 20.142], [1.632, 0.779, 22.237], [4.355, 8.108, 18.883], [3.071, 0.778, 23.763], [3.633, 5.584, 19.027], [0.22, 9.53, 21.751], [5.512, 7.78, 23.708], [2.514, 7.53, 18.216], [2.148, 6.428, 14.991], [3.071, 4.282, 23.772], [4.22, 6.03, 23.341], [5.242, 5.92, 15.97], [5.471, 9.525, 21.748], [9.128, 2.578, 18.31], [9.761, 10.154, 17.597], [3.979, 5.732, 14.261], [0.227, 6.024, 21.758], [9.518, 7.94, 19.479], [0.262, 0.774, 23.711], [7.994, 9.526, 21.955], [1.815, 9.562, 18.104], [8.968, 5.165, 18.799], [8.907, 3.802, 15.766], [4.854, 1.088, 12.605], [7.947, 4.142, 17.503], [5.037, 2.403, 16.35], [8.996, 6.073, 12.106], [6.67, 1.159, 15.587], [0.147, 3.724, 14.542], [6.299, 3.965, 15.398], [3.46, 6.68, 16.609], [5.744, 9.702, 15.879], [7.728, 2.508, 14.357], [5.054, 4.289, 13.254], [1.228, 5.95, 18.227], [4.786, 9.676, 13.952], [3.955, 1.968, 14.582], [6.23, 2.52, 13.077], [5.888, 10.262, 11.45], [2.41, 8.345, 14.26], [0.57, 9.562, 16.1], [9.643, 1.582, 14.336]]}, "structure_after_r2SCAN": {"cell_angstrom": [10.5, 10.5, 29.0], "elements": "Si O Si O O Si Si O Si O O O O Si O Si O O O O Si O Si O O Si Si Si O O O O Si O O Si O O O Si O O O Si O Si O O O O O O O Si Si O O O O O O O Si Si Si O Si O O Si O O Hf Hf Hf Hf Hf O O O Hf Hf O Hf Hf O O O O O O Hf O O O O O O Hf Hf O Hf O O O O O O Hf O O O Hf O Hf O Hf Hf O O O O O Hf O Hf O O O O O Hf Hf O Hf Hf O O O O O O O O O O O In Zr Zr O O In O O In Zr In O O O O O O Zr O", "tags": "1111001010010000000001011110000101010010101000101011001100011111111100112221222221112211211212121111121211121212221211212212121212211221211121221111111111111111111111", "positions_angstrom": [[6.879, 4.717, 9.077], [2.718, 3.909, 9.675], [9.5, -0.056, 13.472], [10.324, 10.095, 12.102], [0.617, 8.298, 5.72], [5.634, 7.336, 8.4], [4.088, 3.377, 10.275], [6.863, 6.361, 8.85], [9.932, 8.7, 11.315], [8.092, 10.269, 7.796], [0.619, 5.64, 5.855], [4.845, 7.817, 9.712], [3.835, 1.949, 5.229], [0.667, 4.243, 6.685], [4.625, 6.351, 7.574], [8.202, 0.136, 6.201], [4.425, 3.103, 7.471], [7.179, 9.641, 5.389], [0.771, 4.534, 8.284], [8.822, 2.155, 8.43], [4.677, 1.736, 8.309], [5.412, 4.17, 9.685], [8.435, 2.931, 7.063], [2.438, 8.865, 9.533], [6.547, 5.156, 12.421], [3.312, 8.932, 13.261], [2.378, 1.118, 14.141], [1.352, 7.004, 6.315], [7.817, 1.752, 6.078], [5.42, 7.312, 5.228], [9.778, 3.491, 6.363], [10.313, 8.509, 9.76], [3.579, 0.453, 5.872], [3.926, 3.103, 11.85], [2.006, 3.444, 6.253], [3.346, 7.756, 10.302], [9.753, 10.49, 5.721], [1.272, 7.04, 7.949], [3.423, 8.119, 11.87], [5.799, 8.831, 5.794], [2.723, -0.003, 12.896], [2.869, 7.014, 5.767], [9.75, 9.234, 14.508], [7.788, 0.97, 8.844], [6.238, 1.427, 8.633], [0.658, 9.84, 6.217], [7.913, 4.34, 10.276], [2.009, 0.063, 5.663], [0.563, 5.126, 10.817], [0.725, 9.852, 7.826], [8.075, 0.54, 10.355], [8.297, 8.656, 11.384], [3.978, 0.544, 7.45], [3.627, 3.347, 6.075], [0.06, 5.972, 12.1], [1.768, 0.266, 15.392], [5.976, 8.555, 7.387], [4.214, 4.76, 5.476], [7.401, 4.099, 7.586], [0.736, 5.394, 13.477], [0.336, 7.566, 12.049], [4.072, 1.812, 9.787], [7.97, 4.666, 11.896], [1.628, 5.068, 9.604], [7.436, 10.051, 11.476], [1.504, 2.291, 13.561], [1.062, 8.55, 8.755], [8.674, 3.492, 12.828], [4.566, 9.791, 5.311], [4.319, 6.324, 5.971], [7.922, 0.13, 12.973], [2.609, 6.346, 10.015], [6.896, 3.808, 22.066], [9.483, 2.055, 23.165], [4.233, 9.057, 23.158], [2.462, 3.898, 17.647], [9.485, 9.054, 23.162], [8.336, 0.308, 23.59], [5.487, 5.556, 21.582], [2.765, 5.557, 21.777], [1.649, 3.808, 22.069], [10.432, 5.719, 19.519], [6.356, 5.165, 17.585], [5.503, 5.639, 19.378], [9.482, 5.553, 23.164], [5.527, 3.81, 23.541], [4.275, 0.153, 16.747], [4.056, 3.809, 16.414], [0.277, 7.31, 23.531], [1.122, 3.729, 19.919], [6.843, 0.371, 19.896], [1.65, 7.308, 22.061], [6.736, 9.456, 17.716], [8.335, 3.808, 23.593], [9.447, 0.176, 19.762], [0.276, 3.803, 23.539], [1.52, 4.332, 15.804], [1.51, 0.382, 19.884], [0.175, 9.06, 19.377], [2.877, 0.45, 18.187], [4.315, 0.088, 19.534], [6.898, 7.303, 22.063], [1.506, 2.017, 17.84], [2.762, 2.06, 21.781], [1.11, 7.27, 16.297], [3.946, 2.31, 18.323], [6.329, 3.79, 19.918], [0.238, 2.05, 21.583], [5.502, 1.928, 19.508], [8.017, 5.554, 21.771], [1.535, 7.375, 19.929], [5.484, 2.066, 21.582], [6.9, 0.308, 22.063], [2.762, 9.058, 21.77], [0.217, 1.973, 19.435], [5.526, 0.309, 23.53], [8.209, 0.322, 18.194], [5.683, 8.998, 19.387], [8.336, 7.3, 23.59], [6.615, 2.036, 17.776], [8.012, 2.059, 21.776], [3.086, 7.311, 23.588], [5.993, 7.354, 15.644], [4.233, 2.059, 23.167], [6.627, 7.279, 19.973], [1.647, 0.307, 22.063], [4.388, 7.672, 18.742], [3.086, 0.306, 23.589], [3.648, 5.172, 18.883], [0.235, 9.059, 21.577], [5.527, 7.308, 23.534], [2.537, 7.104, 18.088], [2.153, 6.094, 14.895], [3.086, 3.811, 23.598], [4.234, 5.558, 23.167], [5.257, 5.601, 15.838], [5.485, 9.053, 21.574], [9.152, 2.121, 18.125], [9.814, 9.714, 17.44], [3.981, 5.476, 14.16], [0.242, 5.553, 21.584], [9.548, 7.486, 19.31], [0.276, 0.303, 23.537], [8.009, 9.055, 21.781], [1.863, 9.134, 17.923], [8.998, 4.667, 18.733], [8.848, 3.517, 15.649], [4.745, 0.863, 12.43], [7.945, 3.727, 17.402], [5.019, 2.04, 16.191], [8.969, 5.917, 12.118], [6.657, 0.85, 15.411], [0.092, 3.454, 14.413], [6.244, 3.62, 15.188], [3.491, 6.354, 16.482], [5.774, 9.371, 15.707], [7.678, 2.212, 14.172], [5.098, 4.022, 13.2], [1.245, 5.518, 18.08], [4.735, 9.414, 13.866], [3.905, 1.686, 14.445], [6.212, 2.225, 12.838], [5.858, 10.049, 11.355], [2.327, 8.133, 14.256], [0.641, 9.149, 15.915], [9.603, 1.341, 14.283]]}, "run_times": ["melt and quench of 2 cells with the learned potential PET-MAD, 64 runs (166 atoms): 2,356 to 4,833 s each on 4 vCPUs (AMD EPYC, Intel Xeon).", "r²SCAN relaxation, 128 runs (166 atoms): 92 to 1,070 s each on 16 vCPUs (AMD EPYC, Intel Xeon).", "HSE06 single point, 4 runs (166 atoms): 469 to 972 s each on 16 vCPUs (AMD EPYC, Intel Xeon)."]}